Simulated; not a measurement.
{"formula": "CaWO4", "space_group": "I4_1/a", "property": "point defect", "of": {"defect": "Nb on W's site"}, "method": {"name": "DD-RSH-CAM supercell at one k-point, with the atoms held where r²SCAN left them after a search in PBEsol, and corrected for its size", "program": "VASP 6.6.1, with our DFT code for the band gap and the permittivities, and pydefect 0.10.1 for the correction", "known_error": "Four deep acceptors' levels were 0.4 to 1.2 eV deeper than measured."}, "notes": ["Charges from +3 to −1 were calculated, in a supercell of 60 atoms whose images lie 10.0 Å apart. There, at one mean-value k-point, away from Γ, VASP relaxed 15 defect structures with PBEsol, and then, with r²SCAN, the best at each charge that the defect held. A relaxation stops, often at its first step in the second functional, once it is predicted to gain under 4 meV more in the first or 8 meV in the second, and that gain is counted. One that runs out of steps may have up to 50 meV left. The size correction (after Kumagai and Oba) uses a static permittivity of 9.3 to 10.9 by axis.", "Where Nb has a partly filled d or f shell, its levels are less sure, since its structures and spins are r²SCAN's, and a hybrid too can misplace such a shell.", "This Nb has no valence electron left to give once the defect's charge is −1, so at +1 the further holes are on the host's atoms, some of which may have formed a new bond. Only the nearest neighbours are listed, so longer bonds may be left out.", "The remaining notes are on the crystal's structure and ground state.", "In a wide-gap oxide of Ti, V, Nb, Ta, Mo or W, the gap in r²SCAN is typically 0 to 15% below the measured edge of absorption, by our tests."], "caution": "Some of these results are doubtful; see the notes after them.", "values": {"host_band_gap_eV": 7.34, "stable_charges": [1, 0, -1], "further_charges_may_be_stable": true, "transition_levels": [{"charges": "+1/0", "above_valence_band_eV": 2.38, "below_conduction_band_eV": 4.96}, {"charges": "0/-1", "above_valence_band_eV": 2.48, "below_conduction_band_eV": 4.86}]}, "structure": {"origin_choice": 2, "cell": {"a": 5.243, "c": 11.342}, "sites": [["Ca", "4a", 0, 0.25, 0.125], ["W", "4b", 0, 0.25, 0.625], ["O", "16f", 0.1533, 0.0086, 0.711]], "relaxed_in": "r²SCAN", "starting_structure": "a measured one from the Crystallography Open Database"}, "ground_state": {"method": "r²SCAN", "program": "our DFT code", "energy_above_hull_meV_per_atom": 0, "magnetic_order": "none"}, "notes_on_the_results": {"notes": ["VASP then ran DD-RSH-CAM on five of the defect's structures and on the perfect cell, with the atoms held. Those are the states that were stable in r²SCAN or might become so, and the hybrid hasn't tested any other charge. The valence-band top is the perfect cell's highest level, moved by r²SCAN's step from its k-point to the true top, and the gap of 7.3 eV is DD-RSH-CAM's by our DFT code. These values leave out spin–orbit coupling, which narrows the ground state's gap by 0.04 eV. DD-RSH-CAM's share of exact exchange falls from 100% at short range to 28% at long range, which is the inverse of the crystal's electronic permittivity, and is half way between at 0.3 Å. Where a band edge is made of d levels whose shell isn't full, DD-RSH-CAM's gap can be far too wide: by 1 to 3 eV in the monoxides from MnO to NiO (Liu et al., 2020, J. Phys.: Condens. Matter 32, 015502). In our tests it is 0.7 eV too wide in TiO₂, whose shell is empty, and in LiCoO₂, whose cobalt has no moment, it is 6.5 eV where HSE06 gives 4.2.", "A charge of +2 isn't counted, since in r²SCAN the last carrier at +2 lies on the host, and is repelled by the defect.", "As the Fermi level rises through the gap, the defect's charge seems to go from +2 to +1, then 0, then −1. (+2/+1) isn't settled, and came out 1.39 eV above the valence-band top and 5.95 eV below the conduction-band bottom. (+1/0) lies 2.38 eV above the valence-band top and 4.96 eV below the conduction-band bottom. (0/−1) lies 2.48 eV above the valence-band top and 4.86 eV below the conduction-band bottom.", "Counting from the valence-band top, the study from r²SCAN's energies, in HSE06's gap of 5.7 eV, has (+2/+1) at 0.51 eV; (+1/0) unsettled at 0.89 eV; (0/−1) at 1.48 eV. That puts (+2/+1) 5.18 eV and (0/−1) 4.20 eV below HSE06's conduction-band bottom. That study's energy at a charge of 0 isn't plain r²SCAN's, whose self-interaction tends to spread a carrier. The trapped hole's energy is taken from its orbital, as calculated in the same structure without that carrier. Not all of that study's levels are settled.", "At a charge of −1, it has 4 O at 1.88 Å, where W had 4 O at 1.79 Å. At a charge of 0, with one unpaired electron and 71% of the atoms' spin on one O, it has 4 O at 1.85 to 2.02 Å, where W had 4 O at 1.79 Å. At a charge of +1, it has 5 O at 1.83 to 2.20 Å, where W had 4 O at 1.79 Å, and lies 0.5 Å off the site, and one O atom has moved 1.0 Å off its site. At a charge of +2, with one unpaired electron and 61% of the atoms' spin on one O, it has 5 O at 1.81 to 2.16 Å, where W had 4 O at 1.79 Å, and lies 0.6 Å off the site, and one O atom has moved 1.3 Å off its site.", "At a charge of +2, DD-RSH-CAM leaves a force of 2.2 eV/Å, net of any in the perfect cell, on an atom, so that state might gain up to some tenths of an eV by relaxing. With self-interaction taken out, the study in r²SCAN traps a hole 1.48 eV from the valence-band top, at a charge of 0. Methods can differ by half an eV or more on such a carrier, even on one structure.", "The charge 0 is stable by only 0.05 eV, which is within this method's error, so it may not be stable at all.", "The remaining notes are on the crystal's structure and ground state.", "An estimate puts this formula's other structure higher. It rests on a stored DFT result in our DFT code's r²SCAN+rVV10, shifted by a fit to the scale of our DFT code's r²SCAN. Only the shift depends on a structure that a learned potential relaxed."]}, "run_times": {"this_property": ["Our DFT code, r²SCAN DFPT permittivity and Born charges with their ground state (12 atoms, 75 k-points, further k-points of its own for the field's response): 5 s on 16 vCPUs (AMD EPYC).", "Our DFT code, RPA@r²SCAN dielectric matrix at one q-point with its ground state (12 atoms, 9 k-points, 650 empty bands, 150 eV screening cutoff): 12 s on 16 vCPUs (AMD EPYC).", "Our DFT code, DD-RSH-CAM single point (12 atoms, 32 k-points): 20 s on 16 vCPUs (AMD EPYC).", "Our DFT code, DD-RSH-CAM's screened stand-in single point with band energies (12 atoms, 32 k-points, bands at 1 k-point): 17 s on 16 vCPUs (AMD EPYC).", "Our DFT code, r²SCAN single point (12 atoms, 75 k-points): 6 s on 4 vCPUs (AMD EPYC).", "Our DFT code, HSE06 single point with band energies (12 atoms, 32 k-points, bands at 1 k-point): 16 s on 16 vCPUs (AMD EPYC).", "Our DFT code, r²SCAN single point with band energies (12 atoms, 128 k-points, bands at 4 k-points): 9 s on 4 vCPUs (AMD EPYC).", "Our DFT code, r²SCAN DFPT Γ-point phonons, permittivity and Born charges with their ground state (12 atoms, 75 k-points, further k-points of its own for the field's response): 15 s on 16 vCPUs (AMD EPYC).", "pydefect, finite-size charge corrections, 23 runs: 2 to 4 s each on 4 vCPUs, summing to 55 s.", "Its runs, timed or not, include those on the perfect crystal, and the semilocal search for the defect's structures."]}}